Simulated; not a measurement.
{"material": "PbZr₀.₅Ti₀.₅O₃/LaGa₀.₅In₀.₅O₃ on PrScO₃(001)", "family": "junctions of perovskite oxides", "design": {"substrate": "PrScO3", "face": "001", "first": "PbZr0.5Ti0.5O3", "second": "LaGa0.5In0.5O3"}, "junction": "PbZr₀.₅Ti₀.₅O₃/LaGa₀.₅In₀.₅O₃ on PrScO₃(001)", "structure": "perovskite", "substrate": "PrScO₃", "face": "(001)", "method": {"program": "dft", "version": "0.2.0 for most permittivities and relaxations of superlattices", "settings": "PAW at 520 eV. Each layer is relaxed in r²SCAN as a strained bulk crystal. Its band edges are those of a dielectric-dependent hybrid, which is PBE0 with its share of exact exchange set once to the inverse of the layer's electronic permittivity in r²SCAN. r²SCAN adds the shifts from a finer k-mesh and from spin–orbit coupling. The potentials at the atoms of an r²SCAN superlattice line up the two layers, whose middles are held while the interfaces relax, and the barriers are the mean of its two interfaces'."}, "check_against_measurements": {"summary": "The barrier for holes was compared with five measured junctions (Schafranek et al., 2011; Treske et al., 2015; Baniecki et al., 2017; Kim et al., 2019; Hoffmann et al., 2026), which are too few for a verdict. Two of the five are photoemission values that their authors think 0.3 and 0.4 eV too small, and two more junctions were left out since laboratories disagree. Its mean error was 0.58 eV in a value, more than the measured values' mean size of 0.34 eV, and 0.43 eV in a change between two junctions, which beats predicting no change (0.73 eV) only through one of the five. Two barriers calculated as 1.1 eV were measured as 0.16 and 0.30 eV, and one calculated as −0.54 eV as 0.15 eV. HSE06, which hadn't been chosen beforehand, did better on the same five, with 0.37 eV in a value and 0.16 eV in a change. The barrier for electrons did worse than predicting no change, with a mean error of 1.2 eV on six junctions, whose values were derived from valence offsets and gaps, or from tunnelling fits that their authors call underestimates (Kim et al., 2017 and 2019; Cho et al., 2021). Alloys and the gaps are unchecked.", "properties": {"barrier for holes": {"bar": "missed, with too few cases, an error in a change of 0.43 eV, against a bar of 0.35 and 0.73 for predicting no change, and an error in a value of 0.58 eV, against a bar of 0.17", "least_change_taken_as_resolved": "0.75 eV"}}, "failed": {"barrier for electrons": "an error in a change of 0.83 eV, against a bar of 0.13 and 0.27 for predicting no change"}}, "warnings": "An alloy is one small ordered cell, the interfaces are undoped, and the atoms don't vibrate. Whether a layer could be grown, or would relax its strain, separate or take another structure, is untested. Each bulk layer keeps a centre of inversion, so a ferroelectric is calculated unpolarised. The superlattice's free planes can polarise. In five junctions with a titanate, barring their moves in the plane changed the r²SCAN line-up by up to 0.05 eV. Relaxed in the DFT code's r²SCAN, eleven alloys' lattice constants lay from 0.1% below to 0.8% above the interpolated ones, so an alloy's strains can be out by that much. Two B cations in equal amounts are in rock-salt order, whose gap may be far from a random alloy's. The layers share an AO plane at one interface and a BO₂ plane at the other, and the barriers are the mean of the two. Those planes leave no charge even where the cations' valences differ, so any electron gas is left out.", "definitions": "The barrier for electrons is the second layer's conduction edge less the first's, and that for holes is the first's valence edge less the second's. Of the four methods, the last is the result, and the only one that the check against measurements speaks of. The substrate only sets the lattice in the plane. Strain is positive under tension, against a lattice that in an alloy is interpolated linearly between calculated ones.", "barriers_from_the_first_layer_into_the_second_eV": {"r²SCAN": {"electrons": 0.98, "holes": 0.533}, "HSE06": {"electrons": 0.755, "holes": 0.808}, "dielectric-dependent hybrid": {"electrons": 0.987, "holes": 1.09}, "that hybrid with spin–orbit coupling": {"electrons": 1.035, "holes": 1.077}}, "calculated_alignment": "straddling (type I)", "layers": [{"material": "PbZr₀.₅Ti₀.₅O₃", "is_an_ordered_model_of_an_alloy": true, "strains_along_the_cell_vectors_in_the_plane_percent": [0.05, 0.05], "principal_strains_in_the_plane_percent": [0.05, 0.05], "strain_along_the_growth_percent": -0.21, "mean_bonds_A": {"Zr–O": 2.098, "Ti–O": 1.973}, "mean_B_O_B_angles_degrees": {"in the plane": 164.9, "across the plane": 163.0}, "electronic_permittivity_r2scan": 6.69, "share_of_exact_exchange": 0.149, "orbitals_of_the_edges_r2scan": {"valence": {"O 2p": 0.76, "Pb 6s": 0.233}, "conduction": {"O 2p": 0.011, "Zr 4d": 0.22, "Ti 3d": 0.743, "Pb 6p": 0.025}}, "gap_eV": {"r²SCAN": 2.423, "HSE06": 3.273, "dielectric-dependent hybrid": 3.194, "that hybrid with spin–orbit coupling": 3.159}, "structure_before_relaxing_A": {"symbols": ["O", "O", "O", "O", "O", "O", "O", "O", "O", "O", "O", "O", "Zr", "Ti", "Ti", "Zr", "Pb", "Pb", "Pb", "Pb"], "cell": [[5.708, 0.0, 0.0], [0.0, 5.708, 0.0], [0.0, 0.0, 8.065456]], "positions": [[1.2843, 1.5697, -0.201639], [4.1383, 1.2843, 0.201639], [1.5697, 4.4237, -0.201639], [4.4237, 4.1383, 0.201639], [0.285397, 0.0, 2.016364], [2.568603, 2.854, 2.016364], [1.2843, 1.5697, 4.234366], [4.1383, 1.2843, 3.831089], [1.5697, 4.4237, 4.234366], [4.4237, 4.1383, 3.831089], [-0.285397, 0.0, 6.049092], [3.139397, 2.854, 6.049092], [0.0, 0.0, 0.0], [2.854, 2.854, 0.0], [0.0, 0.0, 4.032728], [2.854, 2.854, 4.032728], [2.854, 0.0, 2.016364], [0.0, 2.854, 2.016364], [2.854, 0.0, 6.049092], [0.0, 2.854, 6.049092]]}, "structure_after_relaxing_A": {"symbols": ["O", "O", "O", "O", "O", "O", "O", "O", "O", "O", "O", "O", "Zr", "Ti", "Ti", "Zr", "Pb", "Pb", "Pb", "Pb"], "cell": [[5.708, 0.0, 0.0], [0.0, 5.708, 0.0], [-0.031266, 0.0, 8.051152]], "positions": [[1.352594, 1.558566, 7.815314], [4.14044, 1.375467, 0.231003], [1.536294, 4.332533, 7.820149], [4.324141, 4.149434, 0.235838], [0.29186, 0.014181, 2.077443], [2.546507, 2.868181, 1.948133], [1.270807, 1.478533, 4.256579], [4.222227, 1.295434, 3.789738], [1.454508, 4.412566, 4.261414], [4.405927, 4.229467, 3.794573], [5.384874, -0.014181, 5.973709], [3.130227, 2.839819, 6.103019], [-0.0, -0.0, 0.0], [2.854, 2.854, 0.0], [-0.015633, -0.0, 4.025576], [2.838367, 2.854, 4.025576], [2.886167, -0.033621, 2.006198], [-0.0478, 2.820379, 2.019377], [2.790567, 0.033621, 6.044953], [0.016534, 2.887621, 6.031774]]}}, {"material": "LaGa₀.₅In₀.₅O₃", "is_an_ordered_model_of_an_alloy": true, "strains_along_the_cell_vectors_in_the_plane_percent": [0.6, 0.6], "principal_strains_in_the_plane_percent": [0.6, 0.6], "strain_along_the_growth_percent": -0.37, "mean_bonds_A": {"In–O": 2.16, "Ga–O": 2.003}, "mean_B_O_B_angles_degrees": {"in the plane": 150.9, "across the plane": 148.8}, "electronic_permittivity_r2scan": 4.56, "share_of_exact_exchange": 0.219, "orbitals_of_the_edges_r2scan": {"valence": {"O 2p": 0.946, "In 4d": 0.012, "La 5p": 0.029, "La 5d": 0.007}, "conduction": {"O 2s": 0.253, "O 2p": 0.15, "In 5s": 0.24, "Ga 4s": 0.156, "La 5s": 0.02, "La 6s": 0.161, "La 5d": 0.006, "La 4f": 0.014}}, "gap_eV": {"r²SCAN": 3.935, "HSE06": 4.837, "dielectric-dependent hybrid": 5.271, "that hybrid with spin–orbit coupling": 5.27}, "structure_before_relaxing_A": {"symbols": ["O", "O", "O", "O", "O", "O", "O", "O", "O", "O", "O", "O", "In", "Ga", "Ga", "In", "La", "La", "La", "La"], "cell": [[5.708, 0.0, 0.0], [0.0, 5.708, 0.0], [0.0, 0.0, 7.995289]], "positions": [[1.2843, 1.5697, -0.199888], [4.1383, 1.2843, 0.199888], [1.5697, 4.4237, -0.199888], [4.4237, 4.1383, 0.199888], [0.285391, 0.0, 1.998822], [2.568609, 2.854, 1.998822], [1.2843, 1.5697, 4.197533], [4.1383, 1.2843, 3.797756], [1.5697, 4.4237, 4.197533], [4.4237, 4.1383, 3.797756], [-0.285391, 0.0, 5.996466], [3.139391, 2.854, 5.996466], [0.0, 0.0, 0.0], [2.854, 2.854, 0.0], [0.0, 0.0, 3.997644], [2.854, 2.854, 3.997644], [2.854, 0.0, 1.998822], [0.0, 2.854, 1.998822], [2.854, 0.0, 5.996466], [0.0, 2.854, 5.996466]]}, "structure_after_relaxing_A": {"symbols": ["O", "O", "O", "O", "O", "O", "O", "O", "O", "O", "O", "O", "In", "Ga", "Ga", "In", "La", "La", "La", "La"], "cell": [[5.708, 0.0, 0.0], [0.0, 5.708, 0.0], [-0.047235, 0.0, 7.994237]], "positions": [[1.207953, 1.716914, 7.603557], [3.977882, 1.236869, 0.40615], [1.682883, 4.471131, 7.588087], [4.452812, 3.991086, 0.39068], [0.521899, 0.155446, 2.082945], [2.308483, 3.009446, 1.914174], [1.100264, 1.617131, 4.403268], [4.085571, 1.137086, 3.606439], [1.575194, 4.570914, 4.387798], [4.560501, 4.090869, 3.590969], [5.138865, -0.155446, 5.911292], [3.352282, 2.698554, 6.080063], [0.0, 0.0, -0.0], [2.854, 2.854, 0.0], [-0.023618, 0.0, 3.997119], [2.830382, 2.854, 3.997119], [2.898279, -0.231595, 1.991043], [-0.067897, 2.622405, 2.006076], [2.762485, 0.231595, 6.003194], [0.020662, 3.085595, 5.988161]]}}], "superlattice": {"thicknesses_A": {"LaGa₀.₅In₀.₅O₃": 22.0, "PbZr₀.₅Ti₀.₅O₃": 26.2}, "atoms_held": [1, 3, 6, 8, 11, 14, 17, 20, 23, 26, 29, 31, 34, 36, 39, 42, 45, 48, 51, 53, 56, 59, 63, 66, 70, 73, 76, 79, 82, 85, 89, 92, 95, 98, 102, 105, 108, 111, 115, 118], "structure_before_relaxing_A": {"symbols": ["O", "O", "O", "O", "O", "O", "O", "O", "O", "O", "O", "O", "O", "O", "O", "O", "O", "O", "O", "O", "O", "O", "O", "O", "O", "O", "O", "O", "O", "O", "O", "O", "O", "In", "In", "In", "Ga", "Ga", "Ga", "Ga", "Ga", "In", "In", "In", "La", "La", "La", "La", "La", "La", "La", "La", "La", "La", "La", "O", "O", "O", "O", "O", "O", "O", "O", "O", "O", "O", "O", "O", "O", "O", "O", "O", "O", "O", "O", "O", "O", "O", "O", "O", "O", "O", "O", "O", "O", "O", "O", "O", "O", "O", "O", "O", "O", "O", "Zr", "Zr", "Zr", "Ti", "Ti", "Ti", "Ti", "Ti", "Ti", "Ti", "Zr", "Zr", "Zr", "Pb", "Pb", "Pb", "Pb", "Pb", "Pb", "Pb", "Pb", "Pb", "Pb", "Pb", "Pb", "Pb"], "cell": [[5.708, 0.0, 0.0], [0.0, 5.708, 0.0], [-0.231511, 0.0, 48.150396]], "positions": [[1.023677, 1.716914, 47.759716], [1.207953, 1.716914, 7.603557], [1.160718, 1.716914, 15.597794], [3.930647, 1.236869, 8.400387], [3.883412, 1.236869, 16.394624], [1.498607, 4.471131, 47.744246], [1.682883, 4.471131, 7.588087], [1.635648, 4.471131, 15.582324], [4.405577, 3.991086, 8.384917], [4.358342, 3.991086, 16.379154], [0.521899, 0.155446, 2.082945], [0.474664, 0.155446, 10.077182], [0.427429, 0.155446, 18.071419], [2.308483, 3.009446, 1.914174], [2.261248, 3.009446, 9.908411], [2.214013, 3.009446, 17.902648], [1.100264, 1.617131, 4.403268], [1.053029, 1.617131, 12.397505], [1.005794, 1.617131, 20.391742], [4.085571, 1.137086, 3.606439], [4.038336, 1.137086, 11.600676], [3.991101, 1.137086, 19.594913], [1.575194, 4.570914, 4.387798], [1.527959, 4.570914, 12.382035], [1.480724, 4.570914, 20.376272], [4.560501, 4.090869, 3.590969], [4.513266, 4.090869, 11.585206], [4.466031, 4.090869, 19.579443], [5.138865, 5.552554, 5.911292], [5.09163, 5.552554, 13.905529], [3.352282, 2.698554, 6.080063], [3.305047, 2.698554, 14.0743], [3.257812, 2.698554, 22.068537], [0.0, 0.0, -0.0], [5.660765, 0.0, 7.994237], [5.61353, 0.0, 15.988474], [2.806765, 2.854, 7.994237], [2.75953, 2.854, 15.988474], [5.684382, 0.0, 3.997119], [5.637147, 0.0, 11.991356], [5.589912, 0.0, 19.985593], [2.830382, 2.854, 3.997119], [2.783147, 2.854, 11.991356], [2.735912, 2.854, 19.985593], [2.898279, 5.476405, 1.991043], [2.851044, 5.476405, 9.98528], [2.803809, 5.476405, 17.979517], [5.640103, 2.622405, 2.006076], [5.592868, 2.622405, 10.000313], [5.545633, 2.622405, 17.99455], [2.762485, 0.231595, 6.003194], [2.71525, 0.231595, 13.997431], [0.020662, 3.085595, 5.988161], [-0.026573, 3.085595, 13.982398], [-0.073808, 3.085595, 21.976635], [1.246147, 1.558566, 23.761102], [1.214881, 1.558566, 31.812254], [1.183615, 1.558566, 39.863406], [4.002727, 1.375467, 24.227943], [3.971461, 1.375467, 32.279095], [3.940195, 1.375467, 40.330247], [4.14044, 1.375467, 0.231003], [1.429847, 4.332533, 23.765937], [1.398581, 4.332533, 31.817089], [1.367315, 4.332533, 39.868241], [4.186428, 4.149434, 24.232778], [4.155162, 4.149434, 32.28393], [4.123896, 4.149434, 40.335082], [4.324141, 4.149434, 0.235838], [0.154147, 0.014181, 26.074383], [0.122881, 0.014181, 34.125535], [0.091615, 0.014181, 42.176687], [2.408794, 2.868181, 25.945073], [2.377528, 2.868181, 33.996225], [2.346262, 2.868181, 42.047377], [1.133094, 1.478533, 28.253519], [1.101828, 1.478533, 36.304671], [1.070562, 1.478533, 44.355823], [4.084514, 1.295434, 27.786678], [4.053248, 1.295434, 35.83783], [4.021982, 1.295434, 43.888982], [1.316795, 4.412566, 28.258354], [1.285529, 4.412566, 36.309506], [1.254263, 4.412566, 44.360658], [4.268214, 4.229467, 27.791513], [4.236948, 4.229467, 35.842665], [4.205682, 4.229467, 43.893817], [5.278427, 5.693819, 21.919497], [5.247161, 5.693819, 29.970649], [5.215895, 5.693819, 38.021801], [5.184629, 5.693819, 46.072953], [2.992514, 2.839819, 30.099959], [2.961248, 2.839819, 38.151111], [2.929982, 2.839819, 46.202263], [5.570287, 0.0, 23.99694], [5.539021, 0.0, 32.048092], [5.507755, 0.0, 40.099244], [2.716287, 2.854, 23.99694], [2.685021, 2.854, 32.048092], [2.653755, 2.854, 40.099244], [2.854, 2.854, 0.0], [5.554654, 0.0, 28.022516], [5.523388, 0.0, 36.073668], [5.492122, 0.0, 44.12482], [2.700654, 2.854, 28.022516], [2.669388, 2.854, 36.073668], [2.638122, 2.854, 44.12482], [2.748454, 5.674379, 26.003138], [2.717188, 5.674379, 34.05429], [2.685922, 5.674379, 42.105442], [5.522487, 2.820379, 26.016317], [5.491221, 2.820379, 34.067469], [5.459955, 2.820379, 42.118621], [2.68412, 0.033621, 21.990741], [2.652854, 0.033621, 30.041893], [2.621588, 0.033621, 38.093045], [2.590322, 0.033621, 46.144197], [-0.121179, 2.887621, 30.028714], [-0.152445, 2.887621, 38.079866], [-0.183711, 2.887621, 46.131018]]}, "structure_after_relaxing_A": {"symbols": ["O", "O", "O", "O", "O", "O", "O", "O", "O", "O", "O", "O", "O", "O", "O", "O", "O", "O", "O", "O", "O", "O", "O", "O", "O", "O", "O", "O", "O", "O", "O", "O", "O", "In", "In", "In", "Ga", "Ga", "Ga", "Ga", "Ga", "In", "In", "In", "La", "La", "La", "La", "La", "La", "La", "La", "La", "La", "La", "O", "O", "O", "O", "O", "O", "O", "O", "O", "O", "O", "O", "O", "O", "O", "O", "O", "O", "O", "O", "O", "O", "O", "O", "O", "O", "O", "O", "O", "O", "O", "O", "O", "O", "O", "O", "O", "O", "O", "Zr", "Zr", "Zr", "Ti", "Ti", "Ti", "Ti", "Ti", "Ti", "Ti", "Zr", "Zr", "Zr", "Pb", "Pb", "Pb", "Pb", "Pb", "Pb", "Pb", "Pb", "Pb", "Pb", "Pb", "Pb", "Pb"], "cell": [[5.708, 0.0, 0.0], [0.0, 5.708, 0.0], [-0.231511, 0.0, 48.150396]], "positions": [[1.032245, 1.724231, 47.984354], [1.207953, 1.716914, 7.603557], [1.15418, 1.717579, 15.592306], [3.930647, 1.236869, 8.400387], [3.873233, 1.222091, 16.389406], [1.544872, 4.492826, 47.990105], [1.682883, 4.471131, 7.588087], [1.637971, 4.471026, 15.584282], [4.405577, 3.991086, 8.384917], [4.35921, 3.984216, 16.379978], [0.48516, 0.139224, 2.098893], [0.474664, 0.155446, 10.077182], [0.414359, 0.143285, 18.056082], [2.344724, 2.966602, 1.952733], [2.261248, 3.009446, 9.908411], [2.228175, 2.992025, 17.887043], [1.097438, 1.622367, 4.402898], [1.053029, 1.617131, 12.397505], [0.94047, 1.661584, 20.31355], [4.083289, 1.140844, 3.623007], [4.038336, 1.137086, 11.600676], [3.991655, 1.118781, 19.605158], [1.585586, 4.579051, 4.382037], [1.527959, 4.570914, 12.382035], [1.443702, 4.51997, 20.291481], [4.561011, 4.083836, 3.617694], [4.513266, 4.090869, 11.585206], [4.460232, 4.06962, 19.627839], [5.14171, 5.552766, 5.916336], [5.09163, 5.552554, 13.905529], [3.355349, 2.696328, 6.096006], [3.305047, 2.698554, 14.0743], [3.175197, 2.867322, 22.079233], [-0.007659, -0.08453, -0.004288], [5.660765, 0.0, 7.994237], [5.608981, -0.001516, 15.981999], [2.806765, 2.854, 7.994237], [2.762161, 2.844738, 15.983333], [5.675425, -0.004019, 4.00349], [5.637147, 0.0, 11.991356], [5.59961, -0.004399, 19.972435], [2.838363, 2.856623, 4.030194], [2.783147, 2.854, 11.991356], [2.722408, 2.807469, 19.970944], [2.876932, 5.487108, 2.007579], [2.851044, 5.476405, 9.98528], [2.796065, 5.452746, 17.97632], [5.648388, 2.610129, 2.023504], [5.592868, 2.622405, 10.000313], [5.553834, 2.621702, 17.995632], [2.763798, 0.230251, 6.009835], [2.71525, 0.231595, 13.997431], [0.02084, 3.085528, 5.992893], [-0.026573, 3.085595, 13.982398], [-0.091155, 3.080883, 21.924079], [1.178771, 1.635403, 23.644816], [1.214881, 1.558566, 31.812254], [1.240932, 1.53688, 39.882967], [3.972457, 1.36219, 24.201047], [3.971461, 1.375467, 32.279095], [4.042531, 1.51554, 40.316779], [4.033245, 1.331491, 0.405018], [1.385841, 4.305146, 23.717758], [1.398581, 4.332533, 31.817089], [1.304787, 4.309441, 39.845303], [4.229479, 4.122005, 24.206119], [4.155162, 4.149434, 32.28393], [4.007714, 4.294064, 40.293509], [4.371915, 4.038607, 0.468316], [0.10973, -0.086679, 26.061136], [0.122881, 0.014181, 34.125535], [0.059316, 0.11788, 42.171708], [2.442889, 2.752413, 25.93302], [2.377528, 2.868181, 33.996225], [2.376661, 2.993929, 42.051282], [1.20448, 1.388878, 28.233003], [1.101828, 1.478533, 36.304671], [1.105175, 1.503504, 44.311798], [4.094305, 1.292696, 27.816695], [4.053248, 1.295434, 35.83783], [4.131108, 1.461174, 43.891535], [1.233444, 4.32022, 28.239621], [1.285529, 4.412566, 36.309506], [1.223612, 4.433231, 44.324945], [4.247133, 4.235696, 27.818487], [4.236948, 4.229467, 35.842665], [4.092265, 4.388809, 43.926493], [5.221608, 5.572244, 21.945503], [5.256062, 5.637396, 29.9698], [5.215895, 5.693819, 38.021801], [5.197274, 5.88244, 46.050601], [2.981836, 2.763401, 30.092627], [2.961248, 2.839819, 38.151111], [2.902722, 2.942807, 46.229482], [5.578346, 0.120758, 23.975636], [5.539021, 0.0, 32.048092], [5.503592, -0.033159, 40.091466], [2.750828, 2.951175, 23.953512], [2.685021, 2.854, 32.048092], [2.665879, 2.823804, 40.086153], [2.814098, 2.804368, 0.008298], [5.563696, 0.089942, 28.026646], [5.523388, 0.0, 36.073668], [5.483082, -0.071765, 44.131194], [2.707499, 2.945977, 28.012894], [2.669388, 2.854, 36.073668], [2.642147, 2.797016, 44.119879], [2.7832, 5.958081, 26.007088], [2.717188, 5.674379, 34.05429], [2.665195, 5.489055, 42.090495], [5.560191, 3.117531, 26.023633], [5.491221, 2.820379, 34.067469], [5.479841, 2.618528, 42.131763], [2.684927, 0.106385, 21.881694], [2.672007, 0.198249, 30.044263], [2.621588, 0.033621, 38.093045], [2.582297, -0.181969, 46.128053], [-0.121074, 3.043178, 30.017166], [-0.152445, 2.887621, 38.079866], [-0.20549, 2.595136, 46.093263]]}}, "run_times": ["r²SCAN relaxation of a strained layer in the DFT code, 4 runs (20 atoms): 58 to 165 s each on 16 vCPUs (Intel Xeon).", "r²SCAN bands and permittivity of a strained layer in the DFT code, 2 runs (20 atoms): 121 to 213 s each on 16 vCPUs (Intel Xeon).", "r²SCAN, HSE06, dielectric-dependent hybrid and spin–orbit levels of a strained layer in the DFT code, 2 runs (20 atoms): 183 to 306 s each on 16 vCPUs (Intel Xeon).", "r²SCAN relaxation of the superlattice (120 atoms): 322 s on 16 vCPUs (Intel Xeon)."]}